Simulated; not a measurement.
{"formula": "Cr2O3", "space_group": "R-3", "property": "band gap", "method": {"name": "HSE06, without phonons or spin–orbit coupling", "program": "dft", "known_error": "In our tests on 44 magnetic insulators of 3d metals, HSE06 missed the measured gap, mostly an edge of absorption, by 0.7 eV on average, and was usually too wide."}, "notes": ["The least direct gap is taken within one spin.", "Excitations within a partly filled d shell can absorb light far below this gap.", "Coordinates of k are in the reciprocal axes of the conventional cell.", "The remaining notes are on the crystal's structure and ground state.", "A non-collinear magnetic order, of which none was calculated, may be lower.", "r²SCAN+U can choose the wrong magnetic order, or give one to a crystal that really has none."], "values": {"band_gap_eV": 3.94, "gap_type": "between opposite spins", "valence_top_at": "zone-boundary point k = (0, 0.5, 1)", "conduction_bottom_at": "Γ", "least_direct_gap_eV": 4.27, "least_direct_gap_at": "zone-boundary point k = (0, 0.5, 1)", "sizes_of_the_largest_moments_within_atomic_spheres_μB": {"Cr": 2.46}}, "measured": ["Measured on Cr2O3 (eskolaite, R-3c): band gap 3.5 eV.", "Measured on Cr2O3 (R-3c): band gap 3.3 eV (mostly optical).", "Measured on Cr2O3 (R-3c): band gap 3.4 eV.", "Measured on Cr2O3 (R-3c): ordered moment 2.8 μB (for Cr, 4.2 K).", "Measured on Cr2O3 (corundum, R-3c): ordered moment 2.76 μB (for Cr).", "Measured on Cr2O3 (corundum, R-3c): smallest direct gap 3.2 eV (film, 300 K, UV-Vis-IR absorption)."], "structure": {"cell": {"a": 5.036, "c": 14.053}, "sites": [["Cr", "3a", 0, 0, 0], ["Cr", "3b", 0, 0, 0.5], ["Cr", "6c", 0, 0, 0.1845], ["O", "18f", 0.014, 0.3102, 0.0925]], "relaxed_in": "r²SCAN+U (U = 1 eV on Cr)", "starting_structure": "a calculated one from the Materials Project"}, "ground_state": {"method": "r²SCAN+U", "program": "dft", "energy_above_hull_meV_per_atom": 71, "band_gap_eV": 2.48, "magnetic_order": "ferrimagnetic"}, "notes_on_the_results": {"notes": ["The valence top is in the spin of the negative moments, and the conduction bottom in the other.", "The remaining notes are on the crystal's structure and ground state.", "The crystal lies 71 meV per atom above another structure of this formula, a measured one (COD 9015000) in space group R-3c.", "Its opposed Cr moments are equal, as in an antiferromagnet, and it counts as ferrimagnetic only because no symmetry relates their sites."]}, "run_times": {"this_property": ["HSE06 single point (10 atoms, 4×4×4 k-mesh, spin-polarised): 15 s on 16 vCPUs (Intel Xeon)."]}}